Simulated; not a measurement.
{"formula": "LiNi(SO4)F", "space_group": "P-1", "property": "altermagnetism and spin splitting", "method": {"name": "r²SCAN+U (U = 2.4 eV on Ni)", "program": "dft", "known_error": "Its classing of a given order agreed with a second analysis for all 137 antiferromagnets in our tests, so it is as sure as the calculated order and structure."}, "notes": ["The remaining notes are on the crystal's structure and ground state.", "In our tests on oxides of divalent Mn or Ni, the gap in r²SCAN with a U was mostly too narrow, by up to 1.8 eV.", "r²SCAN+U can choose the wrong magnetic order, or give one to a crystal that really has none."], "structure": {"cell": {"a": 5.122, "b": 5.377, "c": 7.135, "alpha": 106.87, "beta": 107.74, "gamma": 98.75}, "sites": [["Li", "2i", 0.2793, 0.6451, 0.2957], ["Ni", "1a", 0, 0, 0], ["Ni", "1b", 0, 0, 0.5], ["S", "2i", 0.3239, 0.6456, 0.7531], ["O", "2i", 0.0921, 0.6507, 0.8373], ["O", "2i", 0.2849, 0.7875, 0.6006], ["O", "2i", 0.3167, 0.3619, 0.6419], ["O", "2i", 0.3977, 0.2353, 0.0746], ["F", "2i", 0.1238, 0.917, 0.2583]], "relaxed_in": "r²SCAN+U (U = 2.4 eV on Ni)", "starting_structure": "a calculated one from the Open Quantum Materials Database"}, "values": {"is_altermagnet": false, "largest_spin_moment_within_a_sphere_μB": 1.73}, "ground_state": {"method": "r²SCAN+U", "program": "dft", "energy_above_hull_meV_per_atom": 1, "magnetic_order": "antiferromagnetic"}, "notes_on_the_results": {"notes": ["In the calculated order, spins are opposed in all of the Ni1–Ni2 pairs at 3.57 Å and in none of the Ni1–Ni1 pairs at 5.12 Å. An element's sites are numbered as they come in the structure. The real crystal's pattern can be another.", "It isn't an altermagnet, since a translation takes one spin's atoms to the other's, which makes the two spins' bands the same at every k-point. None of the orders that were searched is one."]}}